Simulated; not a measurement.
{"formula": "ZrNb2Co", "space_group": "P2_1/m", "property": "Bader charges", "method": {"name": "r²SCAN, with Bader's analysis of the density", "program": "our DFT code", "known_error": "In our tests on over 100 crystals, our DFT code's and VASP's mean charges of an element differed by 0.01 e in the median, and by about 0.3 e at most, in perchlorates, where our DFT code's match a calculation with all the electrons."}, "notes": ["A Bader charge is not an oxidation state: in a salt it's usually smaller, and in an alloy it also counts how the atoms share the space.", "Our own script averages the atoms' charges, and gives any maximum of the density on a bond between two like atoms of a non-metal or metalloid to those atoms.", "Electrons between the atoms, as in an electride, count as an atom's unless the density has a maximum there.", "The remaining notes are on the crystal's structure and ground state.", "r²SCAN puts the magnetic metals Cr, Fe and Co too low in energy beside many of their compounds, so one that has been made can seem unstable, most of all where that element is among its competing phases."], "values": {"mean_charges_e": {"Zr": 1.15, "Nb": 0.18, "Co": -1.5}, "mean_basin_volumes_Å3": {"Zr": 15.6, "Nb": 18.7, "Co": 16.8}}, "structure": {"cell": {"a": 3.144, "b": 8.676, "c": 5.34, "beta": 106.38}, "sites": [["Zr", "2e", 0.0821, 0.25, 0.1643], ["Nb", "4f", 0.3603, 0.0494, 0.7303], ["Co", "2e", 0.7889, 0.25, 0.5812]], "relaxed_in": "r²SCAN", "starting_structure": "a calculated one from the Alexandria database"}, "ground_state": {"method": "r²SCAN", "program": "our DFT code", "energy_above_hull_meV_per_atom": 144, "magnetic_order": "none"}, "notes_on_the_results": {"notes": ["The remaining notes are on the crystal's structure and ground state.", "The crystal's structure is within 0.1 Å of space group Cmcm."]}, "run_times": {"this_property": ["Our DFT code, r²SCAN single point with Bader charges (8 atoms, 616 k-points): 20 s on 16 vCPUs (AMD EPYC)."]}}